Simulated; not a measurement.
{"formula": "BaCuAlGe2", "space_group": "I-4m2", "property": "optical response and colour of a metal", "method": {"name": "r²SCAN", "program": "dft", "known_error": "In our tests on 21 metals, its reflectance near 633 nm missed the measured one by 4 percentage points in the median, but by 19 to 28 in copper, TiN and AuAl₂, and in an earlier test by 38 in VN."}, "notes": ["The spectrum is that of independent particles, without local fields or spin–orbit coupling. The free electrons' damping isn't calculated, but taken as 0.1 eV. The transitions between bands are smeared by 0.1 eV, and their lifetimes, which would smooth peaks and dips, are left out.", "A reflectance is a flat surface's at normal incidence, and the colour is that of its mirror reflection in daylight. They and ε are means over polarisations. The film is free-standing and has that mean ε, and the sunlight is AM1.5G. The sphere is far smaller than the wavelength, and a value for a range is a mean over photon energy. The dip is the lowest clear local minimum from 390 to 750 nm, and its place is only rough.", "r²SCAN puts the filled d bands of Cu too high, so any transitions from them begin too low, in a true metal by some tenths of an eV.", "The lowest plasmon is taken as the first energy at which ε₁ rises through zero with an ε₂ under 2, or under 5 if that zero is sharp. The strongest peak of energy loss can lie far higher. Over 8 eV ε₁ often grazes zero, so the plasmon can be many eV wide, and another zero could have counted. Its energy hasn't been tested against measurement."], "structure": {"cell": {"a": 4.417, "c": 10.784}, "sites": [["Ba", "2a", 0, 0, 0], ["Cu", "2c", 0, 0.5, 0.25], ["Al", "2d", 0, 0.5, 0.75], ["Ge", "4e", 0, 0, 0.374]], "relaxed_in": "r²SCAN", "starting_structure": "a calculated one from the Alexandria database"}, "values": {"unscreened_plasma_energy_of_free_electrons_eV": 2.82, "least_unscreened_plasma_energy_over_polarisations_eV": 2.47, "polarisation_of_plasmon_and_onset": "across c", "lowest_plasmon_eV": 13.07, "interband_onset_eV": null, "reflectance_percent": {"450 nm": 51, "550 nm": 50, "633 nm": 52, "650 nm": 52}, "permittivity_at_633_nm": {"ε1": 1.4, "ε2": 21}, "dip_in_reflectance": {"wavelength_nm": 570, "reflectance_percent": 48}, "interband_ε2": {"0.5 eV": 27, "0.75 eV": 28, "1 eV": 21, "1.25 eV": 24, "1.5 eV": 23, "2 eV": 20, "3 eV": 16, "5 eV": 8.0}, "colour_CIELAB": {"L*": 76, "a*": 0, "b*": -1, "C*": 2}, "sunlight_absorbed_by_an_opaque_piece_percent": 47, "daylight_through_a_10_nm_film_percent": 24, "width_of_hyperbolic_range_eV": 0.0, "absorption_of_a_small_sphere_in_water_um2_per_um3": {"400 to 700 nm": 13, "700 to 1350 nm": 5.3}, "mean_interband_ε2_from_800_to_2500_nm": 24}, "ground_state": {"method": "r²SCAN", "program": "dft", "energy_above_hull_meV_per_atom": 90, "magnetic_order": "none"}, "notes_on_the_results": {"notes": ["The free electrons' plasma energy is 2.82 eV (3.0 across c and 2.5 along c). The plasmon is given for light polarised across c, where the crystal conducts best. That polarisation's ε₁ first rises through zero at 1.00 eV, but with an ε₂ of 20 that is too damped to count as a plasmon. The lowest zero that is sharp, or has little loss, is the plasmon at 13.07 eV.", "For light polarised across c, the ε₂ of the transitions between bands is already over 1 at 0.3 eV, the lowest energy that is looked at, so no onset is given. A clear window, in which it stays under 1 just above the plasmon, is looked for only where the plasmon lies under 5 eV.", "At 633 nm, by axis, ε is 5.1 + 16i across c and −6.0 + 32i along c. Depending on the polarisation, it reflects 45% across c and 64% along c, a contrast of 19 points.", "The absorption of a small sphere of it in water has no strong, clear peak between 0.5 and 5 eV, but rises to 67 μm² per μm³ by 5 eV. The sphere's plasmon needs ε₁ near −3.5 and a small ε₂.", "From 1.81 eV to 3.16 eV, ε₁ is negative for one polarisation and positive for another, and that is the widest of several such stretches. But to count as hyperbolic it has to be larger in size than ε₂ in both, and no such range is 0.05 eV wide. Within that stretch it comes nearest at 2.47 eV, where ε is 5.8 + 20i across c and −5.4 + 19i along c."]}, "run_times": {"this_property": ["r²SCAN single point with independent-particle optics (5 atoms, 576 k-points, 68 bands, k·p interpolation between the k-points): 55 s on 4 vCPUs (AMD EPYC)."]}}